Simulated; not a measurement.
{"formula": "InS", "space_group": "R3m", "property": "electronic permittivity and Born charges", "method": {"name": "HSE06 perturbation theory, with the ions held, on the structure from r²SCAN", "program": "dft", "known_error": "In our tests of HSE06 on 19 crystals without moments, the electronic permittivity was typically 2% from the measured one, and at worst 35% too low."}, "notes": ["The indices and the reflectance, at normal incidence, hold well below the gap and above the vibrations, and the polarisability is by Clausius and Mossotti's relation. A single permittivity is a mean over directions, and the single index and the reflectance follow from the mean electronic permittivity. The principal indices are listed lowest first, and the birefringence is their spread.", "Tensors have x along a and y in the plane of a and b, and a Born tensor is that of the atom at its site's listed position, with a row for each direction of the field. An element's sites are numbered in the structure's order.", "The structure's stability wasn't tested in HSE06."], "caution": "Some of these results are doubtful; see the notes after them.", "values": {"electronic_permittivity": 9.57, "refractive_index": 3.09, "principal_refractive_indices": [3.038, 3.038, 3.202], "birefringence": 0.164, "reflectance_below_the_gap": 0.262, "electronic_polarisability_Å3_per_formula_unit": 8.55, "electronic_permittivity_tensor": [[9.23, 0, 0], [0, 9.23, 0], [0, 0, 10.3]], "born_charges_e": [{"site": "In1", "mean": 4.01, "tensor": [[4.31, 0, 0], [0, 4.31, 0], [0, 0, 3.42]]}, {"site": "In2", "mean": 2.32, "tensor": [[1.98, 0, 0], [0, 1.98, 0], [0, 0, 2.99]]}, {"site": "S1", "mean": -2.74, "tensor": [[-2.59, 0, 0], [0, -2.59, 0], [0, 0, -3.04]]}, {"site": "S2", "mean": -3.59, "tensor": [[-3.7, 0, 0], [0, -3.7, 0], [0, 0, -3.37]]}]}, "structure": {"cell": {"a": 3.824, "c": 22.914}, "sites": [["In", "3a", 0, 0, 0], ["In", "3a", 0, 0, 0.1778], ["S", "3a", 0, 0, 0.3916], ["S", "3a", 0, 0, 0.5964]], "relaxed_in": "r²SCAN", "starting_structure": "a calculated one from the Alexandria database"}, "ground_state": {"method": "r²SCAN", "program": "dft", "energy_above_hull_meV_per_atom": 98, "magnetic_order": "none"}, "notes_on_the_results": {"notes": ["Those differ slightly, which adds to the error of any difference between the runs, and can by itself fail a check.", "The field's first k-mesh was too coarse, so HSE06's response is from a finer one.", "Where the gap without exact exchange is narrow or closed, as it is here, HSE06's electronic permittivity can be far off.", "The remaining notes are on the crystal's structure and ground state.", "The crystal lies 98 meV per atom above another structure of this formula, one built by analogy with a form of InSe, in space group P6_3/mmc.", "Another structure of this formula, a measured one (COD 1540925) in space group Pnnm, lies 94 meV per atom below the crystal.", "At its size, the gap in r²SCAN is typically 20 to 40% too narrow, by our tests, and can be under half the real one."]}, "run_times": {"this_property": ["HSE06 single point (4 atoms, 100 k-points): 5 s on 16 vCPUs (AMD EPYC).", "HSE06 DFPT permittivity and Born charges with their ground state (4 atoms, 100 k-points): 3.2 min on 16 vCPUs (AMD EPYC).", "r²SCAN DFPT permittivity and Born charges with their ground state (4 atoms, 100 k-points): 60 s on 4 vCPUs (Intel Xeon).", "r²SCAN DFPT permittivity and Born charges with their ground state (4 atoms, 256 k-points, further k-points of its own for the field's response): 62 s on 4 vCPUs (Intel Xeon).", "HSE06 DFPT permittivity and Born charges with their ground state (4 atoms, 432 k-points, further k-points of its own for the field's response): 70 s on 32 vCPUs (Intel Xeon).", "Together these used 97 vCPU-minutes."]}}